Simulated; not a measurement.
{"property": "migration barrier of a dopant or an impurity", "host": "HfO2", "host_structure": "polar orthorhombic", "guest": "Ta", "defect": "interstitial Ta", "charge": 2, "unpaired_electrons": 1, "choice_of_charge": "A rough first look in r²SCAN tried the charges +5, +4, +3 and +2. This one was taken as the lowest of those over part of the gap. It needn't be the stable one at a given Fermi level.", "definition": "The highest point of the lowest path that was found on which the guest can travel without end in at least one direction, counted from the defect's lowest form (a form is a relaxed local minimum), at a fixed charge and spin. As for diffusion in equilibrium, the path needn't pass through that form, though a guest that starts there has to get out of it first. The guest may take a host atom's site while that atom stays beside it (within 3.3 Å for the lowest form, unless the path has a lower one, and about 4.7 Å on the way, or 0.3 Å more in the larger cell). It leaves out the energy to form the defect, and any trapping at others.", "method": "Plane-wave PAW DFT in our DFT code, on the host's r²SCAN lattice, with the supercell fixed and all atoms free. Forms were relaxed from many starts and joined by climbing-image elastic bands, in r²SCAN at 420 eV, in 96 sites with one mean-value k-point. The search then went on from its low forms and hops in 288 sites with the Γ point. In all it took 163 relaxations and 117 bands in r²SCAN. r²SCAN's barrier is from single points on the deciding structures, at 520 eV with one mean-value k-point. HSE06's adds to each of those the change from r²SCAN to HSE06 in the 96-site cell, where both relaxed the forms and the bands. HSE06 had no search of its own. The number of unpaired electrons was held, and a path on which it changes could be lower. A charged cell has a uniform background, and no correction, which would nearly cancel in a barrier. There is no zero-point, thermal, spin–orbit or added dispersion term.", "known_errors": "Against measured barriers of interstitials, r²SCAN missed 13 in covalent semiconductors, mostly silicon, by 0.11 eV on average (at worst 0.75 too low); 5 of H, Li and He in TiO₂, SnO₂ and In₂O₃ by 0.42 eV on average (at worst 1.15 too low); and 10 loosely measured ones, most in nitrides, by 0.43 eV on average (at worst 1.15 too low). HSE06 did about as well. None was of a halogen or in HfO₂, ZrO₂ or Al₂O₃, and a measured barrier can include trapping or be along a harder direction. The search can miss a lower form or path. A second one, with other random starts and twice the effort, moved 3 of 97 barriers by over 0.1 eV. VASP, on the same structures, came within 0.02 eV of 18 r²SCAN barriers of closed-shell defects in hosts with a gap, on average, and 0.11 at worst.", "doubts": ["Some of these results are doubtful; see the notes after them."], "migration_barrier_eV": {"r2SCAN": 2.31, "HSE06": 2.5}, "r2SCAN_barrier_is_for_travel": "along [0 0 1]", "directions": {"about": "These are r²SCAN's as relaxed, and those by extent count from form A. Directions and planes are in the conventional cell, and stand for their equivalents, which together may span more dimensions than one path does. All but the lowest had a lighter search, and so are upper bounds.", "r2SCAN_barriers_by_extent_of_travel_eV": {"along [0 0 1]": 2.32, "within the (0 1 0) plane": 2.4}}, "path": {"about": "Structures and energies here are r²SCAN's as relaxed, before the final single points, and energies count from form A. A letter stands for all of a form's copies by symmetry, and a hop may be taken either way. Up to five of the lowest forms are listed, with those on the path. Other atoms than those named may lie well off their sites.", "forms": {"A": {"r2SCAN_energy_eV": 0.0, "is": "Ta between the sites. Nearest to the guest are 6 O at 2.02 to 2.25 Å and 1 O at 2.45 Å."}, "B": {"r2SCAN_energy_eV": 0.27, "is": "Ta between the sites. Nearest to the guest are 7 O at 1.96 to 2.30 Å."}, "C": {"r2SCAN_energy_eV": 0.45, "is": "Ta 0.9 Å from a site of Hf, with a displaced Hf atom 2.6 Å from it. Nearest to the guest are 5 O at 1.94 to 2.21 Å."}, "D": {"r2SCAN_energy_eV": 1.0, "is": "Ta 0.9 Å from a site of Hf, with a displaced Hf atom 2.8 Å from it. Nearest to the guest are 4 O at 1.90 to 2.05 Å."}, "E": {"r2SCAN_energy_eV": 1.13, "is": "Ta 0.5 Å from a site of Hf, with a displaced Hf atom 2.6 Å from it. Nearest to the guest are 6 O at 1.97 to 2.18 Å."}, "F": {"r2SCAN_energy_eV": 1.24, "is": "Ta on a site of Hf, with a displaced Hf atom 2.6 Å from it. Nearest to the guest are 7 O at 1.98 to 2.41 Å."}, "G": {"r2SCAN_energy_eV": 1.88, "is": "Ta between the sites, with a displaced Hf atom 2.6 Å from it. Nearest to the guest are 6 O at 1.99 to 2.38 Å."}, "H": {"r2SCAN_energy_eV": 2.01, "is": "Ta between the sites. Nearest to the guest are 5 O at 1.90 to 2.25 Å."}}, "hops": [{"hop": 1, "between": ["H", "A"], "largest_moves": "Ta by 1.2 Å and O by 1.1 Å", "r2SCAN_energies_along_it_eV": [2.01, 2.32, 2.11, 1.21, 0.45, 0.09, 0.0], "is_the_highest": true, "its_moments_or_occupations_change_on_the_way": true}, {"hop": 2, "between": ["H", "G"], "largest_moves": "Hf by 1.3 Å and Ta by 1.2 Å", "r2SCAN_energies_along_it_eV": [2.01, 2.16, 2.27, 2.14, 2.17, 2.09, 1.97, 1.88]}, {"hop": 3, "between": ["F", "G"], "largest_moves": "Ta by 0.9 Å", "r2SCAN_energies_along_it_eV": [1.24, 1.75, 1.82, 1.92, 1.88]}, {"hop": 4, "between": ["F", "E"], "largest_moves": "Hf by 0.6 Å, O by 0.5 Å, O by 0.5 Å and Ta by 0.4 Å", "r2SCAN_energies_along_it_eV": [1.24, 1.29, 1.25, 1.16, 1.13]}, {"hop": 5, "between": ["B", "E"], "largest_moves": "Hf by 2.1 Å and Ta by 1.9 Å", "r2SCAN_energies_along_it_eV": [0.27, 0.71, 1.7, 1.76, 2.02, 2.27, 2.12, 1.51, 1.13]}, {"hop": 6, "between": ["A", "B"], "largest_moves": "Ta by 0.4 Å and Hf by 0.4 Å", "r2SCAN_energies_along_it_eV": [0.0, 0.05, 0.22, 0.3, 0.27]}], "a_sequence_of_hops_that_repeats": [1, 2, 3, 4, 5, 6], "at_the_highest_saddle": "Nearest to the guest are 5 O at 1.94 to 2.20 Å."}, "r2SCAN_as_relaxed_by_sites_in_the_supercell_eV": {"96": 1.99, "288": 2.32, "96, for the larger cell's form and saddle": 2.3}, "structures": {"about": "The cells are the host's r²SCAN ones. The atoms are those within 4.5 Å of the guest, in Å from it, as r²SCAN relaxed them. The saddle needn't lie beside the lowest form.", "space_group": "Pca2_1 (29)", "conventional_cell_ang": [[5.246, 0.0, 0.0], [0.0, 5.03, 0.0], [0.0, 0.0, 5.059]], "supercell_ang": [[10.493, 0.0, 10.118], [10.493, 0.0, -10.118], [0.0, 15.091, -10.118]], "lowest_form": ["Ta 0.00 0.00 0.00", "O 1.11 1.15 -1.22", "O -1.02 -1.14 -1.41", "O -1.35 -1.25 1.10", "O -0.48 1.40 1.56", "O 1.26 -1.43 1.14", "O -1.56 1.39 -0.84", "O 1.54 -1.34 -1.36", "Hf -0.03 -2.71 -0.07", "Hf 0.40 -0.17 2.69", "Hf 0.08 2.72 -0.20", "O 2.09 0.87 1.59", "Hf -2.80 -0.22 -0.14", "Hf 2.82 -0.13 -0.13", "Hf 0.43 -0.16 -2.89", "O -3.17 0.82 1.64", "O -0.53 1.50 -3.48", "O 1.44 3.52 1.12", "O -0.55 -3.58 1.71", "O -1.01 -1.23 3.68", "O 3.60 1.53 -0.90", "O -1.75 -3.56 -0.89", "Hf -2.26 2.50 2.36", "O -1.20 3.87 1.10", "Hf -2.31 -2.58 2.42", "O 1.66 3.61 -1.43", "O 2.14 0.83 -3.55", "O -3.68 -1.60 -1.43", "O -1.04 3.90 -1.46", "O -1.18 -1.17 -3.96", "Hf -2.24 2.50 -2.71", "O 1.67 -1.53 3.70", "Hf -2.25 -2.55 -2.70", "O 4.03 -1.19 1.14", "O -3.92 -1.55 1.13", "O 0.94 -4.23 -0.93"], "highest_saddle": ["Ta 0.00 0.00 0.00", "O 0.03 -1.67 -0.99", "O 1.71 0.99 0.22", "O -0.58 -1.30 1.54", "O -1.23 1.69 0.19", "O 0.06 1.09 -1.91", "Hf -2.44 -0.11 0.74", "O 0.19 1.37 2.29", "Hf 1.24 -0.48 -2.34", "Hf 0.73 2.72 0.56", "O 2.48 -1.39 -0.88", "Hf 0.77 -2.89 0.65", "O 2.07 -1.61 1.71", "Hf 1.13 -0.24 3.09", "Hf -1.65 2.35 -1.93", "O -2.97 -1.63 -0.72", "Hf 3.46 -0.25 0.55", "O -0.48 -1.29 -3.37", "O -2.50 0.70 2.60", "Hf -1.56 -2.67 -2.01", "O -2.44 0.71 -2.81", "O -1.04 -3.68 -0.18", "O -3.76 0.87 -0.39", "O 2.92 0.65 2.49", "O -0.39 3.87 -0.79", "O 2.82 0.71 -2.82", "O -3.26 -1.69 1.88", "Hf -1.54 2.43 3.04", "O 2.31 3.42 -0.77", "Hf -1.63 -2.62 3.02", "O -0.49 3.88 1.82", "O 0.14 -3.66 2.39", "O -0.34 -1.27 4.19", "O 2.14 3.43 1.83", "O 4.24 1.41 -0.24"]}, "notes_on_the_results": {"doubts": ["r²SCAN's barrier changed by +0.33 eV from the smaller supercell to the larger, so it may not be converged in the cell's size."]}, "warnings_in_any_run_including_those_set_aside": {"cutoff_below_recommended": "The cutoff of 420 eV is below the recommended 500 eV.", "changed_orbitals": "An atom's p, d or f electrons moved to other orbitals or atoms between two SCF runs.", "changed_spin": "The magnetic moment of an atom or the cell changed by 0.3 Bohr magnetons between two SCF runs.", "lost_moment": "At image 6 and the last end point: An atom or the cell lost its initial magnetic moment.", "neb_electronic_states": "The barrier may be based on energies from two different electronic states.", "changed_order": "The magnetic order differs from the initial order or from that of an earlier SCF run.", "neb_end_point": "The first end point is at least 1.999 eV higher than another geometry on the same side of the energy maximum, so the barrier from this end point is underestimated.", "gap_may_close": "At image 6 and the last end point: The band gap may be spurious or overestimated because this calculation uses exact exchange with too few k-points."}, "run_times": ["a first look at one charge, with several r²SCAN relaxations side by side, in our DFT code (97 atoms): 1,495 s on 16 vCPUs (AMD EPYC).", "a stretch of the search, which is many r²SCAN relaxations and elastic bands, in our DFT code, 10 runs (97 atoms): 911 to 7,342 s each on 16 vCPUs (AMD EPYC, Intel Xeon).", "r²SCAN single point, in our DFT code, 2 runs (97 atoms): 31 to 36 s each on 16 vCPUs (AMD EPYC).", "a stretch of the search, which is many r²SCAN relaxations and elastic bands, in our DFT code, 6 runs (289 atoms): 1,877 to 8,909 s each on 32 vCPUs (AMD EPYC).", "r²SCAN single point, at the higher cutoff and on the finer mesh, in our DFT code, 4 runs (289 atoms): 371 to 519 s each on 16 vCPUs (AMD EPYC).", "relaxations in r²SCAN and then in HSE06, in our DFT code (97 atoms): 358 s on 16 vCPUs (AMD EPYC).", "elastic bands in r²SCAN and then in HSE06, with their ends' relaxations, in our DFT code, 3 runs (97 atoms): 3,679 to 4,885 s each on 16 vCPUs (AMD EPYC).", "HSE06 single point, in our DFT code (97 atoms): 215 s on 16 vCPUs (AMD EPYC)."]}